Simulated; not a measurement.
{"material": "amorphous Er₀.₉Si₀.₁O₁.₁₃N₀.₂₈ on GaN", "family": "amorphous insulators on GaN and silicon carbide", "design": {"channel": "GaN", "host": "Er", "guest": "Si", "share": 0.1, "nitrogen": 0.2}, "what": "one periodic stack of amorphous Er₀.₉Si₀.₁O₁.₁₃N₀.₂₈ and GaN(0001), with two interfaces", "formula": "Er40Ga120H18N134O56Si4", "method": "Quenched from the melt with the learned potential PET-MAD, and partly relaxed in r²SCAN (our DFT code) with the channel's inner planes held. The barriers use this stack's line-up, HSE06 edges for the channel, and dielectric-dependent PBE0 edges for the vibrating glass. The channel is two mirrored halves, whose backs are capped with hydrogen and face each other across a gap.", "check_against_measurements": {"summary": "Barriers for holes were compared with 18 photoemission values from three groups, mostly of simple oxides on GaN. A change of insulator within one group's values was 0.63 eV off, against 1.03 eV for predicting no change, but among the metal oxides alone it was hardly better than predicting no change. Barriers for electrons failed the same check (1.6 eV off, no better than no change), and oxynitrides, the interface's own dipole and the other properties are unchecked.", "properties": {"barrier for holes": {"bar": "missed, with an error in a change of 0.63 eV, where 0.5 was allowed and predicting no change gives 1.03", "least_change_taken_as_resolved": "0.65 eV"}}, "failed": {"barrier for electrons": "an error in a change of 1.63 eV, against a bar of 0.50 and 1.60 for predicting no change"}}, "known_limit": "Against 12 measured cases on GaN and SiC, ten of this method's conduction edges were within about 0.8 eV, as often high as low. MgO's was about 3 eV too low, and that of an oxide of Al and Ti 1.5 eV too high. So a change in the barrier for electrons between insulators was no better than predicting none. Where our DFT code holds a lanthanide's 4f shell in the core, it uses pslibrary's PAW files with an added f projector. That projector was set by agreement with VASP, so a repeat in VASP isn't wholly independent.", "caveats": ["The learned potential treated Er as Y. DFT has Er with its 4f shell in the core, so the edges leave out any 4f levels.", "By our own rule, a cell is partly crystallised if its cations' strongest Bragg peak is over half a perfect crystal's. Glassy ones have 0.15 to 0.4 of it, and some lie between.", "The hybrid's gaps of these glasses can miss those of real films by about 2 eV either way. Silica's is 9.9 eV against a measured 8.9 (Afanas'ev and Stesmans, 2000), and MgO's barriers on GaN are 2.3 eV for holes and 0.1 for electrons, against a measured 1.2 and 2.8 (Supardan and colleagues, 2019)."], "quench_ps": 13.8, "partly_crystallised": false, "strongest_bragg_peak_of_the_cations": 0.256, "barriers_ev": {"electrons": 1.33, "holes": -0.301}, "r2scan_gap_at_one_k_point_ev": 0.909, "largest_force_left_ev_angstrom": 0.036, "structure_from_learned_potential": {"lattice_angstrom": [[9.567, 5.524, 0.0], [-9.567, 5.524, 0.0], [0.0, 0.0, 48.259]], "sites_fractional": [["Ga", 0.9982, 0.4936, 0.5823], ["Ga", 0.1662, 0.8322, 0.5871], ["Ga", 0.9986, 0.0114, 0.5795], ["Ga", 0.1707, 0.3365, 0.5806], ["Ga", 0.3342, 0.6657, 0.5832], ["Ga", 0.3258, 0.1598, 0.5835], ["Ga", 0.5042, 0.5075, 0.5855], ["Ga", 0.6663, 0.8331, 0.5732], ["Ga", 0.4984, 0.0004, 0.5807], ["Ga", 0.6656, 0.3364, 0.5747], ["Ga", 0.8411, 0.681, 0.5842], ["Ga", 0.8277, 0.1654, 0.5817], ["N", 0.1663, 0.6655, 0.5703], ["N", 0.3298, 0.9956, 0.5686], ["N", 0.1696, 0.1712, 0.5668], ["N", 0.34, 0.505, 0.5685], ["N", 0.4979, 0.8317, 0.5678], ["N", 0.497, 0.3363, 0.57], ["N", 0.6698, 0.6668, 0.5684], ["N", 0.8276, 0.0021, 0.566], ["N", 0.6641, 0.1687, 0.5671], ["N", 0.8348, 0.5071, 0.5698], ["N", 0.0055, 0.8417, 0.5692], ["N", 0.9975, 0.3287, 0.5678], ["Ga", 0.1672, 0.6678, 0.529], ["Ga", 0.3312, 0.9988, 0.5285], ["Ga", 0.1677, 0.1677, 0.5272], ["Ga", 0.3345, 0.501, 0.5282], ["Ga", 0.4973, 0.8325, 0.5267], ["Ga", 0.4966, 0.3332, 0.528], ["Ga", 0.6669, 0.6638, 0.5273], ["Ga", 0.8346, 0.0019, 0.5259], ["Ga", 0.6665, 0.1654, 0.5266], ["Ga", 0.8359, 0.503, 0.5276], ["Ga", 0.0023, 0.8347, 0.5286], ["Ga", 0.0002, 0.3328, 0.5277], ["N", 0.0, 0.5, 0.5143], ["N", 0.1667, 0.8333, 0.5143], ["N", 0.0, 0.0, 0.5143], ["N", 0.1667, 0.3333, 0.5143], ["N", 0.3333, 0.6667, 0.5143], ["N", 0.3333, 0.1667, 0.5143], ["N", 0.5, 0.5, 0.5143], ["N", 0.6667, 0.8333, 0.5143], ["N", 0.5, 0.0, 0.5143], ["N", 0.6667, 0.3333, 0.5143], ["N", 0.8333, 0.6667, 0.5143], ["N", 0.8333, 0.1667, 0.5143], ["Ga", 0.0, 0.5, 0.4738], ["Ga", 0.1667, 0.8333, 0.4738], ["Ga", 0.0, 0.0, 0.4738], ["Ga", 0.1667, 0.3333, 0.4738], ["Ga", 0.3333, 0.6667, 0.4738], ["Ga", 0.3333, 0.1667, 0.4738], ["Ga", 0.5, 0.5, 0.4738], ["Ga", 0.6667, 0.8333, 0.4738], ["Ga", 0.5, 0.0, 0.4738], ["Ga", 0.6667, 0.3333, 0.4738], ["Ga", 0.8333, 0.6667, 0.4738], ["Ga", 0.8333, 0.1667, 0.4738], ["N", 0.1667, 0.6667, 0.4605], ["N", 0.3333, 1.0, 0.4605], ["N", 0.1667, 0.1667, 0.4605], ["N", 0.3333, 0.5, 0.4605], ["N", 0.5, 0.8333, 0.4605], ["N", 0.5, 0.3333, 0.4605], ["N", 0.6667, 0.6667, 0.4605], ["N", 0.8333, 1.0, 0.4605], ["N", 0.6667, 0.1667, 0.4605], ["N", 0.8333, 0.5, 0.4605], ["N", 0.0, 0.8333, 0.4605], ["N", 1.0, 0.3333, 0.4605], ["Ga", 0.1667, 0.6667, 0.4199], ["Ga", 0.3333, 1.0, 0.4199], ["Ga", 0.1667, 0.1667, 0.4199], ["Ga", 0.3333, 0.5, 0.4199], ["Ga", 0.5, 0.8333, 0.4199], ["Ga", 0.5, 0.3333, 0.4199], ["Ga", 0.6667, 0.6667, 0.4199], ["Ga", 0.8333, 1.0, 0.4199], ["Ga", 0.6667, 0.1667, 0.4199], ["Ga", 0.8333, 0.5, 0.4199], ["Ga", 0.0, 0.8333, 0.4199], ["Ga", 1.0, 0.3333, 0.4199], ["N", 0.0, 0.5, 0.4067], ["N", 0.1667, 0.8333, 0.4067], ["N", 0.0, 0.0, 0.4067], ["N", 0.1667, 0.3333, 0.4067], ["N", 0.3333, 0.6667, 0.4067], ["N", 0.3333, 0.1667, 0.4067], ["N", 0.5, 0.5, 0.4067], ["N", 0.6667, 0.8333, 0.4067], ["N", 0.5, 0.0, 0.4067], ["N", 0.6667, 0.3333, 0.4067], ["N", 0.8333, 0.6667, 0.4067], ["N", 0.8333, 0.1667, 0.4067], ["Ga", 0.0, 0.5, 0.3661], ["Ga", 0.1667, 0.8333, 0.3661], ["Ga", 0.0, 0.0, 0.3661], ["Ga", 0.1667, 0.3333, 0.3661], ["Ga", 0.3333, 0.6667, 0.3661], ["Ga", 0.3333, 0.1667, 0.3661], ["Ga", 0.5, 0.5, 0.3661], ["Ga", 0.6667, 0.8333, 0.3661], ["Ga", 0.5, 0.0, 0.3661], ["Ga", 0.6667, 0.3333, 0.3661], ["Ga", 0.8333, 0.6667, 0.3661], ["Ga", 0.8333, 0.1667, 0.3661], ["N", 0.1667, 0.6667, 0.3529], ["N", 0.3333, 1.0, 0.3529], ["N", 0.1667, 0.1667, 0.3529], ["N", 0.3333, 0.5, 0.3529], ["N", 0.5, 0.8333, 0.3529], ["N", 0.5, 0.3333, 0.3529], ["N", 0.6667, 0.6667, 0.3529], ["N", 0.8333, 1.0, 0.3529], ["N", 0.6667, 0.1667, 0.3529], ["N", 0.8333, 0.5, 0.3529], ["N", 0.0, 0.8333, 0.3529], ["N", 1.0, 0.3333, 0.3529], ["H", 0.3333, 1.0, 0.3317], ["H", 0.1667, 0.1667, 0.3317], ["H", 0.3333, 0.5, 0.3317], ["H", 0.5, 0.8333, 0.3317], ["H", 0.6667, 0.6667, 0.3317], ["H", 0.6667, 0.1667, 0.3317], ["H", 0.8333, 0.5, 0.3317], ["H", 0.0, 0.8333, 0.3317], ["H", 1.0, 0.3333, 0.3317], ["Ga", 0.9937, 0.4968, 0.0004], ["Ga", 0.1641, 0.8287, 0.9992], ["Ga", 0.0055, 0.9968, 0.9997], ["Ga", 0.1638, 0.3315, 0.0016], ["Ga", 0.3324, 0.6632, 0.9975], ["Ga", 0.3498, 0.1665, 0.0015], ["Ga", 0.4975, 0.4938, 0.0013], ["Ga", 0.6662, 0.8358, 0.0064], ["Ga", 0.4988, 0.0191, 0.9991], ["Ga", 0.6476, 0.3118, 0.0006], ["Ga", 0.8251, 0.6577, 1.0], ["Ga", 0.8387, 0.1678, 0.9957], ["N", 0.167, 0.6639, 0.0125], ["N", 0.3238, 0.9892, 0.015], ["N", 0.1741, 0.1663, 0.012], ["N", 0.3332, 0.5006, 0.013], ["N", 0.4974, 0.8392, 0.0099], ["N", 0.5007, 0.3368, 0.0167], ["N", 0.6618, 0.6659, 0.0135], ["N", 0.8377, 0.0007, 0.012], ["N", 0.6762, 0.1623, 0.0139], ["N", 0.8209, 0.4888, 0.0126], ["N", 0.9952, 0.8246, 0.0128], ["N", 0.998, 0.3308, 0.0141], ["Ga", 0.1668, 0.6666, 0.0532], ["Ga", 0.3317, 0.9981, 0.0545], ["Ga", 0.1685, 0.167, 0.0534], ["Ga", 0.3332, 0.5003, 0.0537], ["Ga", 0.4973, 0.8342, 0.0534], ["Ga", 0.5005, 0.3337, 0.0555], ["Ga", 0.6664, 0.665, 0.0546], ["Ga", 0.836, 0.0032, 0.0537], ["Ga", 0.669, 0.1664, 0.0537], ["Ga", 0.8314, 0.4977, 0.0534], ["Ga", 0.0001, 0.8321, 0.0534], ["Ga", 0.9988, 0.3327, 0.0538], ["N", 0.0, 0.5, 0.0671], ["N", 0.1667, 0.8333, 0.0671], ["N", 0.0, 0.0, 0.0671], ["N", 0.1667, 0.3333, 0.0671], ["N", 0.3333, 0.6667, 0.0671], ["N", 0.3333, 0.1667, 0.0671], ["N", 0.5, 0.5, 0.0671], ["N", 0.6667, 0.8333, 0.0671], ["N", 0.5, 0.0, 0.0671], ["N", 0.6667, 0.3333, 0.0671], ["N", 0.8333, 0.6667, 0.0671], ["N", 0.8333, 0.1667, 0.0671], ["Ga", 0.0, 0.5, 0.1076], ["Ga", 0.1667, 0.8333, 0.1076], ["Ga", 0.0, 0.0, 0.1076], ["Ga", 0.1667, 0.3333, 0.1076], ["Ga", 0.3333, 0.6667, 0.1076], ["Ga", 0.3333, 0.1667, 0.1076], ["Ga", 0.5, 0.5, 0.1076], ["Ga", 0.6667, 0.8333, 0.1076], ["Ga", 0.5, 0.0, 0.1076], ["Ga", 0.6667, 0.3333, 0.1076], ["Ga", 0.8333, 0.6667, 0.1076], ["Ga", 0.8333, 0.1667, 0.1076], ["N", 0.1667, 0.6667, 0.1209], ["N", 0.3333, 1.0, 0.1209], ["N", 0.1667, 0.1667, 0.1209], ["N", 0.3333, 0.5, 0.1209], ["N", 0.5, 0.8333, 0.1209], ["N", 0.5, 0.3333, 0.1209], ["N", 0.6667, 0.6667, 0.1209], ["N", 0.8333, 1.0, 0.1209], ["N", 0.6667, 0.1667, 0.1209], ["N", 0.8333, 0.5, 0.1209], ["N", 0.0, 0.8333, 0.1209], ["N", 1.0, 0.3333, 0.1209], ["Ga", 0.1667, 0.6667, 0.1615], ["Ga", 0.3333, 1.0, 0.1615], ["Ga", 0.1667, 0.1667, 0.1615], ["Ga", 0.3333, 0.5, 0.1615], ["Ga", 0.5, 0.8333, 0.1615], ["Ga", 0.5, 0.3333, 0.1615], ["Ga", 0.6667, 0.6667, 0.1615], ["Ga", 0.8333, 1.0, 0.1615], ["Ga", 0.6667, 0.1667, 0.1615], ["Ga", 0.8333, 0.5, 0.1615], ["Ga", 0.0, 0.8333, 0.1615], ["Ga", 1.0, 0.3333, 0.1615], ["N", 0.0, 0.5, 0.1747], ["N", 0.1667, 0.8333, 0.1747], ["N", 0.0, 0.0, 0.1747], ["N", 0.1667, 0.3333, 0.1747], ["N", 0.3333, 0.6667, 0.1747], ["N", 0.3333, 0.1667, 0.1747], ["N", 0.5, 0.5, 0.1747], ["N", 0.6667, 0.8333, 0.1747], ["N", 0.5, 0.0, 0.1747], ["N", 0.6667, 0.3333, 0.1747], ["N", 0.8333, 0.6667, 0.1747], ["N", 0.8333, 0.1667, 0.1747], ["Ga", 0.0, 0.5, 0.2153], ["Ga", 0.1667, 0.8333, 0.2153], ["Ga", 0.0, 0.0, 0.2153], ["Ga", 0.1667, 0.3333, 0.2153], ["Ga", 0.3333, 0.6667, 0.2153], ["Ga", 0.3333, 0.1667, 0.2153], ["Ga", 0.5, 0.5, 0.2153], ["Ga", 0.6667, 0.8333, 0.2153], ["Ga", 0.5, 0.0, 0.2153], ["Ga", 0.6667, 0.3333, 0.2153], ["Ga", 0.8333, 0.6667, 0.2153], ["Ga", 0.8333, 0.1667, 0.2153], ["N", 0.1667, 0.6667, 0.2285], ["N", 0.3333, 1.0, 0.2285], ["N", 0.1667, 0.1667, 0.2285], ["N", 0.3333, 0.5, 0.2285], ["N", 0.5, 0.8333, 0.2285], ["N", 0.5, 0.3333, 0.2285], ["N", 0.6667, 0.6667, 0.2285], ["N", 0.8333, 1.0, 0.2285], ["N", 0.6667, 0.1667, 0.2285], ["N", 0.8333, 0.5, 0.2285], ["N", 0.0, 0.8333, 0.2285], ["N", 1.0, 0.3333, 0.2285], ["H", 0.3333, 1.0, 0.2497], ["H", 0.1667, 0.1667, 0.2497], ["H", 0.3333, 0.5, 0.2497], ["H", 0.5, 0.8333, 0.2497], ["H", 0.6667, 0.6667, 0.2497], ["H", 0.6667, 0.1667, 0.2497], ["H", 0.8333, 0.5, 0.2497], ["H", 0.0, 0.8333, 0.2497], ["H", 1.0, 0.3333, 0.2497], ["Er", 0.4421, 0.949, 0.7147], ["O", 0.1885, 0.3579, 0.6183], ["O", 0.3684, 0.0674, 0.7928], ["O", 0.5058, 0.9854, 0.6178], ["O", 0.0831, 0.7168, 0.9009], ["Er", 0.2205, 0.3949, 0.6995], ["Er", 0.5449, 0.553, 0.8655], ["O", 0.0187, 0.9882, 0.9622], ["O", 0.4582, 0.3023, 0.8528], ["O", 0.3517, 0.0218, 0.8952], ["O", 0.0217, 0.1688, 0.8815], ["O", 0.8653, 0.0824, 0.7688], ["Er", 0.5426, 0.1673, 0.8692], ["O", 0.436, 0.957, 0.8463], ["O", 0.8304, 0.1559, 0.6798], ["Er", 0.9689, 0.7994, 0.9376], ["Er", 0.6555, 0.004, 0.649], ["O", 0.3172, 0.4609, 0.8622], ["O", 0.9654, 0.7595, 0.8589], ["O", 0.9857, 0.458, 0.6194], ["O", 0.8851, 0.6764, 0.7965], ["O", 0.1675, 0.0527, 0.8504], ["Er", 0.341, 0.4616, 0.9375], ["Er", 0.6357, 0.9031, 0.7642], ["N", 0.4668, 0.7145, 0.8102], ["Er", 0.1189, 0.6111, 0.6463], ["O", 0.8931, 0.8414, 0.6783], ["Si", 0.2041, 0.1359, 0.6917], ["O", 0.6748, 0.7794, 0.8662], ["N", 0.1134, 0.0676, 0.7845], ["O", 0.2258, 0.7548, 0.7092], ["Er", 0.3867, 0.1324, 0.9326], ["Er", 0.9673, 0.5566, 0.8167], ["Er", 0.041, 0.9446, 0.6402], ["O", 0.6565, 0.5746, 0.7018], ["Er", 0.2138, 0.0083, 0.7527], ["O", 0.1437, 0.3422, 0.9631], ["Er", 0.356, 0.8513, 0.802], ["O", 0.7928, 0.3523, 0.7981], ["N", 0.7519, 0.3895, 0.7327], ["Er", 0.544, 0.6834, 0.7037], ["N", 0.3585, 0.2856, 0.6877], ["Er", 0.5931, 0.2243, 0.7727], ["O", 0.7399, 0.1571, 0.857], ["O", 0.9995, 0.7967, 0.7428], ["Er", 0.8299, 0.1847, 0.8106], ["O", 0.5092, 0.5096, 0.908], ["O", 0.696, 0.7387, 0.7642], ["Er", 0.2157, 0.8774, 0.8635], ["Er", 0.4713, 0.5504, 0.7752], ["Er", 0.9022, 0.0276, 0.7008], ["N", 0.1579, 0.8179, 0.6269], ["Er", 0.9021, 0.8861, 0.7896], ["O", 0.974, 0.0524, 0.6151], ["Er", 0.2513, 0.2453, 0.8766], ["O", 0.4877, 0.4517, 0.9639], ["O", 0.2731, 0.3759, 0.7956], ["N", 0.9973, 0.4976, 0.9617], ["O", 0.202, 0.9866, 0.6831], ["N", 0.8713, 0.1882, 0.9565], ["Er", 0.7919, 0.5877, 0.7556], ["O", 0.0627, 0.395, 0.9182], ["Er", 0.9438, 0.3155, 0.8742], ["Er", 0.7543, 0.6303, 0.6584], ["Er", 0.9938, 0.2536, 0.6409], ["O", 0.9279, 0.5833, 0.6755], ["Er", 0.1689, 0.6567, 0.9378], ["O", 0.2549, 0.2307, 0.9221], ["Er", 0.0915, 0.2325, 0.7618], ["O", 0.8559, 0.7282, 0.6211], ["O", 0.3559, 0.6705, 0.6228], ["O", 0.9053, 0.498, 0.8663], ["Er", 0.6548, 0.4754, 0.9328], ["O", 0.6133, 0.0354, 0.7966], ["N", 0.4407, 0.1226, 0.736], ["O", 0.7952, 0.1541, 0.6188], ["O", 0.1893, 0.7055, 0.8366], ["O", 0.0616, 0.3872, 0.731], ["N", 0.4932, 0.1667, 0.9747], ["Si", 0.464, 0.6369, 0.6405], ["O", 0.0183, 0.3671, 0.832], ["Er", 0.0417, 0.7757, 0.7003], ["O", 0.3386, 0.6459, 0.9583], ["Er", 0.2188, 0.6209, 0.7449], ["O", 0.079, 0.4302, 0.6733], ["Er", 0.0148, 0.1244, 0.9301], ["O", 0.1529, 0.6072, 0.7873], ["N", 0.3062, 0.1413, 0.6216], ["Er", 0.9166, 0.9356, 0.8649], ["Si", 0.9996, 0.3543, 0.9507], ["O", 0.9473, 0.9294, 0.9087], ["N", 0.0886, 0.1509, 0.6696], ["O", 0.557, 0.4138, 0.7674], ["O", 0.4053, 0.8356, 0.7573], ["Er", 0.3539, 0.9999, 0.6435], ["Er", 0.8914, 0.3702, 0.702], ["O", 0.1698, 0.8293, 0.9597], ["Er", 0.6068, 0.8925, 0.8396], ["N", 0.5211, 0.534, 0.6252], ["Er", 0.5316, 0.3444, 0.7189], ["O", 0.5106, 0.0248, 0.6741], ["O", 0.817, 0.6169, 0.9041], ["O", 0.8306, 0.9731, 0.8243], ["O", 0.6407, 0.9061, 0.718], ["N", 0.3733, 0.5474, 0.734], ["N", 0.1294, 0.1311, 0.7243], ["O", 0.7995, 0.6467, 0.9623], ["Er", 0.3346, 0.3245, 0.6422], ["O", 0.3799, 0.5575, 0.6696], ["Er", 0.2869, 0.183, 0.8131], ["Er", 0.2475, 0.5301, 0.8246], ["Si", 0.9358, 0.6395, 0.8819], ["O", 0.6008, 0.7758, 0.6548], ["O", 0.5779, 0.2727, 0.9118]]}, "structure_after_r2scan": {"lattice_angstrom": [[9.567, 5.524, 0.0], [-9.567, 5.524, 0.0], [0.0, 0.0, 48.259]], "sites_fractional": [["Ga", 0.0012, 0.4955, 0.5826], ["Ga", 0.1694, 0.8343, 0.5872], ["Ga", 0.0013, 0.0128, 0.5799], ["Ga", 0.1733, 0.3374, 0.581], ["Ga", 0.3358, 0.667, 0.5836], ["Ga", 0.33, 0.1632, 0.5841], ["Ga", 0.5058, 0.5103, 0.5858], ["Ga", 0.6686, 0.835, 0.5743], ["Ga", 0.5011, 0.0025, 0.5816], ["Ga", 0.6678, 0.3383, 0.5753], ["Ga", 0.8432, 0.6841, 0.5851], ["Ga", 0.8303, 0.1673, 0.5825], ["N", 0.1687, 0.667, 0.5703], ["N", 0.3336, 0.9984, 0.5689], ["N", 0.1724, 0.1725, 0.567], ["N", 0.3411, 0.5068, 0.5686], ["N", 0.4999, 0.8338, 0.5683], ["N", 0.5, 0.3394, 0.5699], ["N", 0.6722, 0.6691, 0.5686], ["N", 0.83, 0.004, 0.5665], ["N", 0.6669, 0.1705, 0.5676], ["N", 0.8374, 0.509, 0.5702], ["N", 0.0075, 0.8433, 0.5694], ["N", 0.9998, 0.33, 0.5681], ["Ga", 0.1676, 0.6681, 0.5292], ["Ga", 0.3317, 0.9991, 0.5288], ["Ga", 0.1682, 0.1679, 0.5275], ["Ga", 0.3346, 0.5013, 0.5284], ["Ga", 0.4976, 0.8328, 0.5273], ["Ga", 0.497, 0.3337, 0.5283], ["Ga", 0.6673, 0.6643, 0.5277], ["Ga", 0.8347, 0.0021, 0.5264], ["Ga", 0.6667, 0.1656, 0.5271], ["Ga", 0.8362, 0.5035, 0.5281], ["Ga", 0.0024, 0.8348, 0.5289], ["Ga", 0.0005, 0.3328, 0.5281], ["N", 0.0, 0.5, 0.5143], ["N", 0.1667, 0.8333, 0.5143], ["N", 0.0, 0.0, 0.5143], ["N", 0.1667, 0.3333, 0.5143], ["N", 0.3333, 0.6667, 0.5143], ["N", 0.3333, 0.1667, 0.5143], ["N", 0.5, 0.5, 0.5143], ["N", 0.6667, 0.8333, 0.5143], ["N", 0.5, 0.0, 0.5143], ["N", 0.6667, 0.3333, 0.5143], ["N", 0.8333, 0.6667, 0.5143], ["N", 0.8333, 0.1667, 0.5143], ["Ga", 0.0, 0.5, 0.4738], ["Ga", 0.1667, 0.8333, 0.4738], ["Ga", 0.0, 0.0, 0.4738], ["Ga", 0.1667, 0.3333, 0.4738], ["Ga", 0.3333, 0.6667, 0.4738], ["Ga", 0.3333, 0.1667, 0.4738], ["Ga", 0.5, 0.5, 0.4738], ["Ga", 0.6667, 0.8333, 0.4738], ["Ga", 0.5, 0.0, 0.4738], ["Ga", 0.6667, 0.3333, 0.4738], ["Ga", 0.8333, 0.6667, 0.4738], ["Ga", 0.8333, 0.1667, 0.4738], ["N", 0.1667, 0.6667, 0.4605], ["N", 0.3333, 1.0, 0.4605], ["N", 0.1667, 0.1667, 0.4605], ["N", 0.3333, 0.5, 0.4605], ["N", 0.5, 0.8333, 0.4605], ["N", 0.5, 0.3333, 0.4605], ["N", 0.6667, 0.6667, 0.4605], ["N", 0.8333, 1.0, 0.4605], ["N", 0.6667, 0.1667, 0.4605], ["N", 0.8333, 0.5, 0.4605], ["N", 0.0, 0.8333, 0.4605], ["N", 1.0, 0.3333, 0.4605], ["Ga", 0.1667, 0.6667, 0.4199], ["Ga", 0.3333, 1.0, 0.4199], ["Ga", 0.1667, 0.1667, 0.4199], ["Ga", 0.3333, 0.5, 0.4199], ["Ga", 0.5, 0.8333, 0.4199], ["Ga", 0.5, 0.3333, 0.4199], ["Ga", 0.6667, 0.6667, 0.4199], ["Ga", 0.8333, 1.0, 0.4199], ["Ga", 0.6667, 0.1667, 0.4199], ["Ga", 0.8333, 0.5, 0.4199], ["Ga", 0.0, 0.8333, 0.4199], ["Ga", 1.0, 0.3333, 0.4199], ["N", 0.0, 0.5, 0.4067], ["N", 0.1667, 0.8333, 0.4067], ["N", 0.0, 0.0, 0.4067], ["N", 0.1667, 0.3333, 0.4067], ["N", 0.3333, 0.6667, 0.4067], ["N", 0.3333, 0.1667, 0.4067], ["N", 0.5, 0.5, 0.4067], ["N", 0.6667, 0.8333, 0.4067], ["N", 0.5, 0.0, 0.4067], ["N", 0.6667, 0.3333, 0.4067], ["N", 0.8333, 0.6667, 0.4067], ["N", 0.8333, 0.1667, 0.4067], ["Ga", 0.0, 0.5, 0.3661], ["Ga", 0.1667, 0.8333, 0.3661], ["Ga", 0.0, 0.0, 0.3661], ["Ga", 0.1667, 0.3333, 0.3661], ["Ga", 0.3333, 0.6667, 0.3661], ["Ga", 0.3333, 0.1667, 0.3661], ["Ga", 0.5, 0.5, 0.3661], ["Ga", 0.6667, 0.8333, 0.3661], ["Ga", 0.5, 0.0, 0.3661], ["Ga", 0.6667, 0.3333, 0.3661], ["Ga", 0.8333, 0.6667, 0.3661], ["Ga", 0.8333, 0.1667, 0.3661], ["N", 0.1667, 0.6667, 0.3529], ["N", 0.3333, 1.0, 0.3529], ["N", 0.1667, 0.1667, 0.3529], ["N", 0.3333, 0.5, 0.3529], ["N", 0.5, 0.8333, 0.3529], ["N", 0.5, 0.3333, 0.3529], ["N", 0.6667, 0.6667, 0.3529], ["N", 0.8333, 1.0, 0.3529], ["N", 0.6667, 0.1667, 0.3529], ["N", 0.8333, 0.5, 0.3529], ["N", 0.0, 0.8333, 0.3529], ["N", 1.0, 0.3333, 0.3529], ["H", 0.3333, 1.0, 0.3317], ["H", 0.1667, 0.1667, 0.3317], ["H", 0.3333, 0.5, 0.3317], ["H", 0.5, 0.8333, 0.3317], ["H", 0.6667, 0.6667, 0.3317], ["H", 0.6667, 0.1667, 0.3317], ["H", 0.8333, 0.5, 0.3317], ["H", 0.0, 0.8333, 0.3317], ["H", 1.0, 0.3333, 0.3317], ["Ga", 0.9922, 0.4953, 0.9997], ["Ga", 0.1618, 0.8259, 0.9988], ["Ga", 0.0046, 0.9959, 0.9989], ["Ga", 0.1628, 0.3304, 0.0012], ["Ga", 0.3299, 0.6613, 0.9968], ["Ga", 0.3473, 0.1635, 0.0005], ["Ga", 0.4956, 0.4917, 0.0], ["Ga", 0.665, 0.8346, 0.0057], ["Ga", 0.4962, 0.0177, 0.9983], ["Ga", 0.6451, 0.31, 0.9994], ["Ga", 0.8237, 0.6577, 0.9989], ["Ga", 0.8383, 0.1672, 0.9949], ["N", 0.1657, 0.6622, 0.0124], ["N", 0.3219, 0.9876, 0.0148], ["N", 0.1729, 0.1651, 0.0117], ["N", 0.3328, 0.4997, 0.0125], ["N", 0.4958, 0.8376, 0.0095], ["N", 0.4987, 0.3347, 0.0159], ["N", 0.6598, 0.664, 0.0129], ["N", 0.8368, 0.9998, 0.0117], ["N", 0.6742, 0.1616, 0.0133], ["N", 0.8195, 0.4888, 0.0119], ["N", 0.9939, 0.8239, 0.0125], ["N", 0.997, 0.3297, 0.0139], ["Ga", 0.1666, 0.6663, 0.0529], ["Ga", 0.3313, 0.998, 0.0543], ["Ga", 0.1685, 0.1668, 0.053], ["Ga", 0.3333, 0.5002, 0.0533], ["Ga", 0.4968, 0.8342, 0.0531], ["Ga", 0.5003, 0.3336, 0.0549], ["Ga", 0.6661, 0.6646, 0.0541], ["Ga", 0.836, 0.0032, 0.0533], ["Ga", 0.669, 0.1666, 0.0533], ["Ga", 0.8309, 0.4977, 0.0528], ["Ga", 0.9998, 0.8319, 0.0531], ["Ga", 0.9987, 0.3327, 0.0535], ["N", 0.0, 0.5, 0.0671], ["N", 0.1667, 0.8333, 0.0671], ["N", 0.0, 0.0, 0.0671], ["N", 0.1667, 0.3333, 0.0671], ["N", 0.3333, 0.6667, 0.0671], ["N", 0.3333, 0.1667, 0.0671], ["N", 0.5, 0.5, 0.0671], ["N", 0.6667, 0.8333, 0.0671], ["N", 0.5, 0.0, 0.0671], ["N", 0.6667, 0.3333, 0.0671], ["N", 0.8333, 0.6667, 0.0671], ["N", 0.8333, 0.1667, 0.0671], ["Ga", 0.0, 0.5, 0.1076], ["Ga", 0.1667, 0.8333, 0.1076], ["Ga", 0.0, 0.0, 0.1076], ["Ga", 0.1667, 0.3333, 0.1076], ["Ga", 0.3333, 0.6667, 0.1076], ["Ga", 0.3333, 0.1667, 0.1076], ["Ga", 0.5, 0.5, 0.1076], ["Ga", 0.6667, 0.8333, 0.1076], ["Ga", 0.5, 0.0, 0.1076], ["Ga", 0.6667, 0.3333, 0.1076], ["Ga", 0.8333, 0.6667, 0.1076], ["Ga", 0.8333, 0.1667, 0.1076], ["N", 0.1667, 0.6667, 0.1209], ["N", 0.3333, 1.0, 0.1209], ["N", 0.1667, 0.1667, 0.1209], ["N", 0.3333, 0.5, 0.1209], ["N", 0.5, 0.8333, 0.1209], ["N", 0.5, 0.3333, 0.1209], ["N", 0.6667, 0.6667, 0.1209], ["N", 0.8333, 1.0, 0.1209], ["N", 0.6667, 0.1667, 0.1209], ["N", 0.8333, 0.5, 0.1209], ["N", 0.0, 0.8333, 0.1209], ["N", 1.0, 0.3333, 0.1209], ["Ga", 0.1667, 0.6667, 0.1615], ["Ga", 0.3333, 1.0, 0.1615], ["Ga", 0.1667, 0.1667, 0.1615], ["Ga", 0.3333, 0.5, 0.1615], ["Ga", 0.5, 0.8333, 0.1615], ["Ga", 0.5, 0.3333, 0.1615], ["Ga", 0.6667, 0.6667, 0.1615], ["Ga", 0.8333, 1.0, 0.1615], ["Ga", 0.6667, 0.1667, 0.1615], ["Ga", 0.8333, 0.5, 0.1615], ["Ga", 0.0, 0.8333, 0.1615], ["Ga", 1.0, 0.3333, 0.1615], ["N", 0.0, 0.5, 0.1747], ["N", 0.1667, 0.8333, 0.1747], ["N", 0.0, 0.0, 0.1747], ["N", 0.1667, 0.3333, 0.1747], ["N", 0.3333, 0.6667, 0.1747], ["N", 0.3333, 0.1667, 0.1747], ["N", 0.5, 0.5, 0.1747], ["N", 0.6667, 0.8333, 0.1747], ["N", 0.5, 0.0, 0.1747], ["N", 0.6667, 0.3333, 0.1747], ["N", 0.8333, 0.6667, 0.1747], ["N", 0.8333, 0.1667, 0.1747], ["Ga", 0.0, 0.5, 0.2153], ["Ga", 0.1667, 0.8333, 0.2153], ["Ga", 0.0, 0.0, 0.2153], ["Ga", 0.1667, 0.3333, 0.2153], ["Ga", 0.3333, 0.6667, 0.2153], ["Ga", 0.3333, 0.1667, 0.2153], ["Ga", 0.5, 0.5, 0.2153], ["Ga", 0.6667, 0.8333, 0.2153], ["Ga", 0.5, 0.0, 0.2153], ["Ga", 0.6667, 0.3333, 0.2153], ["Ga", 0.8333, 0.6667, 0.2153], ["Ga", 0.8333, 0.1667, 0.2153], ["N", 0.1667, 0.6667, 0.2285], ["N", 0.3333, 1.0, 0.2285], ["N", 0.1667, 0.1667, 0.2285], ["N", 0.3333, 0.5, 0.2285], ["N", 0.5, 0.8333, 0.2285], ["N", 0.5, 0.3333, 0.2285], ["N", 0.6667, 0.6667, 0.2285], ["N", 0.8333, 1.0, 0.2285], ["N", 0.6667, 0.1667, 0.2285], ["N", 0.8333, 0.5, 0.2285], ["N", 0.0, 0.8333, 0.2285], ["N", 1.0, 0.3333, 0.2285], ["H", 0.3333, 1.0, 0.2497], ["H", 0.1667, 0.1667, 0.2497], ["H", 0.3333, 0.5, 0.2497], ["H", 0.5, 0.8333, 0.2497], ["H", 0.6667, 0.6667, 0.2497], ["H", 0.6667, 0.1667, 0.2497], ["H", 0.8333, 0.5, 0.2497], ["H", 0.0, 0.8333, 0.2497], ["H", 1.0, 0.3333, 0.2497], ["Er", 0.4382, 0.9558, 0.7156], ["O", 0.1928, 0.3561, 0.6184], ["O", 0.3707, 0.0875, 0.7952], ["O", 0.5131, 0.994, 0.619], ["O", 0.0983, 0.7255, 0.8989], ["Er", 0.233, 0.4086, 0.7005], ["Er", 0.5194, 0.5462, 0.863], ["O", 0.02, 0.9886, 0.9614], ["O", 0.4548, 0.3104, 0.8524], ["O", 0.3441, 0.0526, 0.8922], ["O", 0.0165, 0.1655, 0.8815], ["O", 0.8598, 0.0869, 0.7695], ["Er", 0.5413, 0.1777, 0.8679], ["O", 0.438, 0.9635, 0.8478], ["O", 0.842, 0.1594, 0.6799], ["Er", 0.9715, 0.802, 0.9372], ["Er", 0.6604, 0.0132, 0.6508], ["O", 0.297, 0.4471, 0.8597], ["O", 0.9672, 0.7676, 0.8593], ["O", 0.9954, 0.4625, 0.6196], ["O", 0.8898, 0.6842, 0.7928], ["O", 0.1579, 0.0532, 0.8491], ["Er", 0.3352, 0.4614, 0.9363], ["Er", 0.6314, 0.9121, 0.7637], ["N", 0.4599, 0.7144, 0.8104], ["Er", 0.1207, 0.6166, 0.6466], ["O", 0.9101, 0.8549, 0.6776], ["Si", 0.2214, 0.1507, 0.6925], ["O", 0.667, 0.7722, 0.8646], ["N", 0.1077, 0.0732, 0.7837], ["O", 0.2288, 0.7569, 0.7093], ["Er", 0.3942, 0.1545, 0.9308], ["Er", 0.962, 0.5575, 0.8132], ["Er", 0.0516, 0.9514, 0.6403], ["O", 0.6697, 0.6027, 0.7036], ["Er", 0.2123, 0.0223, 0.7522], ["O", 0.1454, 0.3412, 0.9628], ["Er", 0.3667, 0.8747, 0.8033], ["O", 0.7801, 0.3487, 0.7993], ["N", 0.7769, 0.4286, 0.7275], ["Er", 0.5442, 0.6962, 0.7036], ["N", 0.3737, 0.3014, 0.6883], ["Er", 0.577, 0.2301, 0.7763], ["O", 0.7416, 0.1703, 0.8565], ["O", 0.0078, 0.8194, 0.7406], ["Er", 0.8221, 0.1869, 0.8111], ["O", 0.5025, 0.5186, 0.9062], ["O", 0.6941, 0.753, 0.7644], ["Er", 0.214, 0.8872, 0.8619], ["Er", 0.4743, 0.5583, 0.7741], ["Er", 0.9294, 0.0424, 0.6988], ["N", 0.166, 0.8261, 0.6268], ["Er", 0.8974, 0.8923, 0.7894], ["O", 0.9832, 0.0557, 0.6155], ["Er", 0.2441, 0.2372, 0.8763], ["O", 0.4848, 0.4525, 0.9621], ["O", 0.2743, 0.3825, 0.7935], ["N", 0.9966, 0.4949, 0.9612], ["O", 0.2161, 0.9977, 0.6852], ["N", 0.8742, 0.1865, 0.9558], ["Er", 0.7948, 0.6109, 0.7509], ["O", 0.0694, 0.3989, 0.9179], ["Er", 0.948, 0.3188, 0.8724], ["Er", 0.77, 0.6453, 0.6608], ["Er", 0.0023, 0.2599, 0.6413], ["O", 0.9417, 0.6037, 0.6727], ["Er", 0.1639, 0.6526, 0.9369], ["O", 0.2521, 0.2369, 0.9216], ["Er", 0.0849, 0.2386, 0.7619], ["O", 0.8588, 0.7345, 0.6218], ["O", 0.3559, 0.6728, 0.623], ["O", 0.9192, 0.5073, 0.8647], ["Er", 0.6534, 0.4932, 0.9299], ["O", 0.605, 0.0354, 0.7974], ["N", 0.4508, 0.1363, 0.7376], ["O", 0.8032, 0.1572, 0.6199], ["O", 0.1864, 0.7258, 0.8311], ["O", 0.0675, 0.3896, 0.73], ["N", 0.4882, 0.1612, 0.9733], ["Si", 0.4671, 0.6433, 0.641], ["O", 0.0143, 0.3621, 0.8307], ["Er", 0.0545, 0.785, 0.6999], ["O", 0.3322, 0.6432, 0.9575], ["Er", 0.221, 0.6283, 0.7457], ["O", 0.0871, 0.4368, 0.673], ["Er", 0.0138, 0.1226, 0.9292], ["O", 0.1266, 0.5667, 0.7857], ["N", 0.3207, 0.1516, 0.6223], ["Er", 0.9092, 0.9327, 0.8648], ["Si", 0.0022, 0.3537, 0.9501], ["O", 0.9437, 0.9278, 0.9084], ["N", 0.1039, 0.1583, 0.6692], ["O", 0.5674, 0.4303, 0.7642], ["O", 0.3903, 0.8414, 0.7591], ["Er", 0.3606, 0.0055, 0.644], ["Er", 0.9056, 0.3749, 0.7018], ["O", 0.1605, 0.8175, 0.9595], ["Er", 0.6039, 0.8878, 0.839], ["N", 0.5206, 0.5392, 0.6251], ["Er", 0.5489, 0.3528, 0.7192], ["O", 0.5123, 0.0299, 0.6751], ["O", 0.8329, 0.6206, 0.905], ["O", 0.8235, 0.9709, 0.8244], ["O", 0.6168, 0.9084, 0.7191], ["N", 0.3782, 0.5646, 0.7341], ["N", 0.1403, 0.1475, 0.7244], ["O", 0.7985, 0.6528, 0.9611], ["Er", 0.3409, 0.3307, 0.643], ["O", 0.3858, 0.5654, 0.6702], ["Er", 0.2701, 0.1886, 0.813], ["Er", 0.2381, 0.5305, 0.8211], ["Si", 0.9463, 0.6456, 0.8811], ["O", 0.6008, 0.7866, 0.6549], ["O", 0.5795, 0.2907, 0.9103]]}, "definitions": "The barrier for holes is the channel's valence edge less the insulator's, and that for electrons is the insulator's conduction edge less the channel's. By our own rule, the glass's valence edge passes over one filled level for every 20 anions, which in oxides usually puts it 0.2 to 0.7 eV under the highest, and with nitrogen can put it further. Its conduction edge passes over up to as many empty levels that are spread over fewer than ten atoms.", "run_times": ["r²SCAN and HSE06 on the channel's crystal in our DFT code (4 atoms): 11 s on 16 vCPUs (Intel Xeon).", "melt, quench and vibrations of the glass with PET-MAD, 6 runs (101 atoms): 1,414 to 2,026 s each on 4 vCPUs (AMD EPYC).", "r²SCAN relaxation of the glass in our DFT code, 6 runs (101 atoms): 133 to 715 s each on 16 vCPUs (AMD EPYC, Intel Xeon).", "levels of the glass in our DFT code, once with HSE06 and twice with dielectric-dependent PBE0, 6 runs (101 atoms): 257 to 422 s each on 16 vCPUs (AMD EPYC, Intel Xeon).", "melt and quench of the insulator on the channel with PET-MAD, 10 runs (282 atoms): 724 to 2,826 s each on 16 vCPUs (AMD EPYC, Intel Xeon).", "r²SCAN relaxation of the stack in our DFT code, 10 runs (372 atoms): 563 to 1,812 s each on 16 vCPUs (AMD EPYC, Intel Xeon)."]}